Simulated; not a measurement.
{"formula": "C8H7Cl2NO", "space_group": "P2_1/c", "property": "relaxed structure and formation energy", "method": {"name": "r²SCAN+rVV10", "program": "dft", "known_error": "On molecular and organic crystals with hydrogen in our tests, none with a Hubbard U, it put 14 formation energies 0.1 eV per atom below their measured enthalpies, and made volumes 5% too small, on average. Its competing phases and elements may have used any of our builds. Put on one zero, their energies agreed within 0.13 meV per atom in nine of ten, but about one magnetic run in fifty ended in another state."}, "notes": ["DFT took every step of the relaxation. No distortion of lower symmetry was looked for, except any that an order of spins or orbitals brings, so the crystal may be unstable against one.", "The hull is built from a list of measured and predicted phases of these elements, in the same method. Most of those were relaxed by a learned potential and then loosely by DFT, which in a few left the potential's cell as it was.", "The formation energy leaves out zero-point energy, which matters with so much hydrogen, and in our tests those of compounds rich in N–H bonds lay 0.06 to 0.19 eV per atom below their measured enthalpies.", "The cohesive energy is relative to free atoms, and not to free molecules.", "An organic compound can lie far above the hull and still keep, since its bonds change only over high barriers.", "The groups are judged by their atoms' distances, and leave out bonds to metals.", "A label such as C1 counts that element's sites, in the structure's order.", "The formation energy is relative to graphite, H₂ molecules, O₂ molecules, N₂ molecules and Cl₂ molecules.", "Our list of phases has no other structure of this formula, so none was compared.", "In a crystal of molecules, the gap in r²SCAN+rVV10 was typically 35 to 45% narrower than by G₀W₀ in our tests."], "caution": "Some of these results are doubtful; see the notes after them.", "structure": {"cell": {"a": 5.824, "b": 4.696, "c": 30.117, "beta": 99.99}, "sites": [["C", "4e", 0.0071, -0.0437, 0.3004], ["C", "4e", 0.0977, 0.2488, 0.8664], ["C", "4e", 0.0973, 0.6497, 0.1171], ["C", "4e", 0.1486, 0.3428, 0.8255], ["C", "4e", 0.1869, 0.1427, 0.6833], ["C", "4e", 0.2261, 0.5776, 0.045], ["C", "4e", 0.2416, 0.4511, 0.1428], ["C", "4e", 0.2782, 0.7741, 0.5039], ["H", "4e", 0.0482, -0.1213, 0.2688], ["H", "4e", 0.1918, 0.569, 0.4981], ["H", "4e", 0.1344, 0.5403, 0.5692], ["H", "4e", 0.3011, 0.2611, 0.8136], ["H", "4e", 0.23, 0.5873, 0.9748], ["H", "4e", 0.3947, 0.1276, 0.6311], ["H", "4e", 0.4658, 0.7375, 0.5079], ["O", "4e", 0.2532, 0.1812, 0.5502], ["N", "4e", 0.1461, 0.7534, 0.5757], ["Cl", "4e", 0.2839, 0.4912, 0.3981], ["Cl", "4e", 0.368, 0.1087, 0.2147]], "relaxed_in": "r²SCAN+rVV10", "before_relaxation": {"source": "a measured one from the Crystallography Open Database", "space_group": "P2_1/c", "cell": {"a": 5.856, "b": 4.794, "c": 32.303, "beta": 99.91}, "sites": [["C", "4e", 0.0046, 0.0616, 0.3007], ["C", "4e", 0.0905, 0.1682, 0.8639], ["C", "4e", 0.0978, 0.726, 0.122], ["C", "4e", 0.1431, 0.2474, 0.8253], ["C", "4e", 0.1836, 0.0442, 0.6849], ["C", "4e", 0.2223, 0.6377, 0.0541], ["C", "4e", 0.2393, 0.5344, 0.1468], ["C", "4e", 0.2836, 0.7304, 0.5155], ["H", "4e", 0.0387, 0.0062, 0.2749], ["H", "4e", 0.1501, 0.6368, 0.5003], ["H", "4e", 0.1512, 0.522, 0.5752], ["H", "4e", 0.2716, 0.1719, 0.816], ["H", "4e", 0.3337, 0.6282, 0.998], ["H", "4e", 0.3693, 0.0392, 0.6378], ["H", "4e", 0.4063, 0.5979, 0.5234], ["O", "4e", 0.2354, 0.1152, 0.5593], ["N", "4e", 0.152, 0.6906, 0.5825], ["Cl", "4e", 0.2712, 0.57, 0.3941], ["Cl", "4e", 0.3633, 0.2153, 0.2155]]}}, "values": {"formation_energy_eV_per_atom": -0.215, "energy_above_hull_meV_per_atom": 263, "cohesive_energy_eV_per_atom": 4.86, "band_gap_eV": 3.5, "gap_is_direct": false, "least_direct_gap_eV": 3.88, "density_g_per_cm3": 1.67, "volume_Å3_per_atom": 10.67, "magnetic_order": "none", "covalent_groups_of_non_metals_per_formula_unit": {"C8H7Cl2NO": 1}, "dimensions_of_bonding": 0, "is_polar": false, "nearest_neighbours_Å": {"H–N": 1.02, "C–H": 1.08, "C–O": 1.23, "C–C": 1.38, "C–Cl": 1.73}, "neighbours": {"C1, C4 and C7": "1 H at 1.08 Å and 2 C at 1.38 to 1.40 Å (C–C–C 119 to 120°)", "C2 and C5": "2 C at 1.38 to 1.40 Å (121 to 122° apart) and 1 Cl at 1.73 to 1.74 Å", "C3": "2 C at 1.40 Å and 1 N at 1.40 Å", "C6": "1 O at 1.23 Å, 1 N at 1.36 Å and 1 C at 1.50 Å", "C8": "3 H at 1.09 Å and 1 C at 1.50 Å", "H1, H2, H4, H5, H6 and H7": "1 C at 1.08 to 1.09 Å", "H3": "1 N at 1.02 Å, facing 1 O at 1.95 Å (N–H···O 153°)", "O": "1 C at 1.23 Å", "N": "1 H at 1.02 Å and 2 C at 1.36 and 1.40 Å (C–N–C 124°)", "Cl1 and Cl2": "1 C at 1.73 to 1.74 Å"}, "lowest_mixture_of_other_formulas": [{"formula": "C", "share_of_atoms": 0.421}, {"formula": "NH4Cl", "space_group": "P-43m", "share_of_atoms": 0.316, "formation_energy_eV_per_atom": -0.706, "structure_is_from": "the Materials Project"}, {"formula": "(H3O)Cl", "space_group": "R3m", "share_of_atoms": 0.263, "formation_energy_eV_per_atom": -0.969, "structure_is_from": "the Materials Project"}], "energy_above_that_mixture_meV_per_atom": 263}, "measured": ["The calculation began from the structure of COD 2215109 (Acta Crystallographica E, 2007, doi:10.1107/S1600536807037178)."], "notes_on_the_results": {"notes": ["The crystal's relaxation moved far from the starting structure.", "Its volume ends 9% smaller and its cell's c ends 7% shorter than in the measured structure from which it began. The calculation leaves out thermal and zero-point expansion.", "The strongest bonds, judged by their lengths, form separate C₈H₇ONCl₂ groups, and the shortest contact between those is H–O at 1.95 Å. Between atoms other than H it is O–N at 2.89 Å.", "No moments survive from a start with parallel spins.", "The band gap is indirect, from a point near k = (0.03, 0.47, −0.2) to the zone-boundary point k = (0.5, 0, 0). The least direct gap lies at a point near k = (0.38, 0, −0.72). Here k is in the reciprocal axes of the conventional cell."]}, "run_times": {"relaxation_and_ground_state": ["The learned potential PET-MAD, first guess at the structure, which DFT may not use (76 atoms): 45 s on 4 vCPUs (AMD EPYC).", "r²SCAN+rVV10 single point, 2 runs (76 atoms, 18 k-points, spin-polarised): 9 to 29 s each on 16 vCPUs.", "r²SCAN+rVV10 relaxation, 7 runs (76 atoms): from 12 s (18 k-points, 2 steps) to 61 s (18 k-points, 16 steps) on 16 vCPUs, summing to 3.5 min.", "r²SCAN+rVV10 single point with band energies, 3 runs (76 atoms, 18 k-points): from 19 s (bands at 30 k-points) to 46 s (bands at 35 k-points) on 16 vCPUs (Intel Xeon), summing to 1.7 min.", "Together these used 97 vCPU-minutes."]}}